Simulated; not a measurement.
{"formula": "SrGeP2", "space_group": "C2/c", "property": "band gap", "method": {"name": "HSE06, without phonons or spin–orbit coupling, but for the values that name the coupling", "program": "dft", "known_error": "In our tests on 150 semiconductors to which it gave 1 to 4 eV, HSE06 missed the measured gap by 0.3 eV on average, and was up to about 1 eV too narrow in ionic ones."}, "notes": ["HSE06's band edges were sought on its k-mesh, at points where the ground state's bands lie at or near their edges, and where its own levels pointed to a narrower gap. So a place that symmetry doesn't fix is usually taken from those bands, and is only rough.", "Coordinates of k are in the reciprocal axes of the conventional cell."], "values": {"band_gap_eV": 1.6, "gap_type": "indirect", "valence_top_at": "near k = (0.19, 0.17, −0.11)", "conduction_bottom_at": "near k = (0.02, 0, 0.23)", "least_direct_gap_eV": 1.64, "least_direct_gap_at": "Γ", "band_gap_with_spin_orbit_eV": 1.59}, "structure": {"cell": {"a": 10.6, "b": 10.542, "c": 14.152, "beta": 100.62}, "sites": [["Sr", "8f", 0.0187, 0.1719, 0.3918], ["Sr", "8f", 0.2037, 0.4539, 0.1185], ["Ge", "8f", 0.1028, 0.1875, 0.6581], ["Ge", "8f", 0.1441, 0.4369, 0.8393], ["P", "4e", 0, 0.4187, 0.25], ["P", "4e", 0, 0.9437, 0.25], ["P", "8f", 0.0274, 0.3323, 0.9407], ["P", "8f", 0.1901, 0.045, 0.5605], ["P", "8f", 0.2392, 0.194, 0.2467]], "relaxed_in": "r²SCAN", "starting_structure": "a calculated one from the Alexandria database"}, "ground_state": {"method": "r²SCAN", "program": "dft", "energy_above_hull_meV_per_atom": 42, "band_gap_eV": 1.2, "magnetic_order": "none"}, "notes_on_the_results": {"notes": ["At their nearest, the two edges' k-points lie 0.18 Å⁻¹ apart.", "The gap with spin–orbit coupling is HSE06's, less the 0.01 eV that the coupling takes from the gap in r²SCAN on this structure."]}, "run_times": {"this_property": ["HSE06 single point with band energies (32 atoms, 18 k-points, bands at 6 k-points): 44 s on 32 vCPUs (AMD EPYC).", "r²SCAN+SOC single point with band energies (32 atoms, 16 k-points, with a search for the band edges over many further k-points): 34 s on 16 vCPUs (AMD EPYC).", "Together these used 33 vCPU-minutes.", "Of these, the runs added for a study of the band edges with spin–orbit coupling (methods run: r²SCAN+SOC) used 9.1 vCPU-minutes.", "A calculation may also rest on runs that weren't added for it."]}}